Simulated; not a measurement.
{"formula": "CdMnPa2O8", "space_group": "C2", "property": "magnetic ground state among collinear orders", "method": {"name": "r²SCAN", "program": "dft", "known_error": "On insulators without a U in our tests, it told rightly whether a magnet has a net moment or is an antiferromagnet in 124 of 135, missed measured ordered moments by 0.4 μB on average, and gave an order to 9 of 22 that really have none. Its competing phases and elements may have used any of our builds. Put on one zero, their energies agreed within 0.13 meV per atom in nine of ten, but about one magnetic run in fifty ended in another state."}, "notes": ["The moments are spins alone, and a site's is that within a sphere whose radius is about 0.4 of its atom's shortest bond.", "The values with spin–orbit coupling rest on a further run, with no atom moved and the spins started along c. All the others leave it out.", "Few compounds of Pa have been made, so a missing competing phase is likelier than usual."], "caution": "Some of these results are doubtful; see the notes after them.", "structure": {"cell": {"a": 6.894, "b": 10.922, "c": 5.23, "beta": 131.01}, "sites": [["Cd", "2a", 0, 0, 0], ["Mn", "2b", 0, 0.6982, 0.5], ["Pa", "2a", 0, 0.4874, 0], ["Pa", "2b", 0, 0.2407, 0.5], ["O", "4c", 0.1857, 0.3913, 0.8663], ["O", "4c", 0.2151, 0.6518, 0.9695], ["O", "4c", 0.2195, 0.8141, 0.555], ["O", "4c", 0.2483, 0.5866, 0.4919]], "relaxed_in": "r²SCAN", "starting_structure": "a calculated one from the Alexandria database"}, "values": {"magnetic_order": "antiferromagnetic", "kind_of_order_is_decided_in_this_method": true, "net_moment_μB_per_formula_unit": 0.0, "site_moments_μB": {"Mn": [2.48, -2.48]}, "with_spin_orbit": {"sizes_of_spin_moments_μB": {"Mn": 2.48}}, "without_it_on_the_same_k_points": {"sizes_of_spin_moments_μB": {"Mn": 2.48}}, "list_of_orders_from_another_structure_or_filling": [{"order": "the ground state's order (spins opposed in all of the Mn–Mn pairs at 5.23 Å, all at 5.25 Å and none at 6.46 Å)", "energy_meV_per_magnetic_atom": -1.4}, {"order": "spins opposed in none of the Mn–Mn pairs at 5.23 Å, all at 5.25 Å and half at 6.46 Å", "energy_meV_per_magnetic_atom": -1.4}, {"order": "spins opposed in all of the Mn–Mn pairs at 5.23 Å, all at 5.25 Å and all at 6.46 Å", "energy_meV_per_magnetic_atom": -0.1}, {"order": "parallel spins", "energy_meV_per_magnetic_atom": 0}]}, "ground_state": {"method": "r²SCAN", "program": "dft", "energy_above_hull_meV_per_atom": 106}, "notes_on_the_results": {"notes": ["By their coarse meshes of k-points, the list's energies can be several meV off.", "The runs in the list of orders had another structure, spin state or filling of the orbitals than the ground state, so their energies don't measure the coupling of its spins.", "The crystal's relaxation began in space group I-4 with 12 atoms in the primitive cell, and didn't keep that symmetry.", "Spins are opposed in all of the Mn–Mn pairs at 5.23 Å and in all at 5.25 Å. The spins form alternating (001) layers, 3.9 Å apart.", "This is the lowest state found from 15 collinear starts. The list's distances and energies, per Mn, are from rougher runs with fewer k-points, on one structure close to the final one. With the two compared states relaxed and with the full k-points, this state lies 1.5 meV per Mn below parallel spins. The list leaves out further states, from +1.2 up.", "The starting structure's symmetry leaves electrons in a partly filled degenerate level, so strains that split it were tried too, and led to this state.", "Parallel spins gain 637 meV per Mn on leaving the crystal's symmetry, under which the electrons share a degenerate level's orbitals equally. That comes from filling some of those orbitals rather than others, together with the distortion, and mostly from the filling if the atoms hardly move. The comparison of the orders allows for it.", "Without a U, the gap in r²SCAN of a compound with moments on an open d shell can be several times too narrow."]}}